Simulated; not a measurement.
{"formula": "Ta(O2)F5", "space_group": "Imm2", "property": "band gap and magnetic moments under pressure", "method": {"name": "r²SCAN+rVV10, from cells of slightly less and more volume with the shape and atoms relaxed, at 0 K", "program": "dft", "known_error": "In our tests of r²SCAN on nine mostly stiff crystals without moments, the gap's dE/d ln V was on average 1.0 eV from the measured one and its dE/dP 7 meV per GPa, though a soft crystal's error per GPa can be many times that, and those tests say nothing of a magnet's slopes."}, "notes": ["The slopes leave out spin–orbit coupling, which can change them.", "The remaining notes are on the crystal's structure and ground state.", "Where the moments lie on non-metals, the gap in r²SCAN+rVV10 can be far narrower than a hybrid functional's.", "With spin–orbit coupling a gap in r²SCAN+rVV10 is usually too narrow, so it needn't be nearer the real one than the gap without.", "r²SCAN+rVV10 can choose the wrong magnetic order, or give one to a crystal that really has none."], "caution": "Some of these results are doubtful; see the notes after them.", "values": {"gap_slope_with_pressure_meV_per_GPa": null, "gap_slope_with_log_volume_eV": null, "least_direct_gap_slope_with_log_volume_eV": null, "log_moment_slope_with_log_volume": null, "hydrostatic_bulk_modulus_GPa": null}, "structure": {"cell": {"a": 7.182, "b": 8.109, "c": 4.161}, "sites": [["Ta", "2a", 0, 0, 0], ["O", "2b", 0, 0.5, 0.0854], ["O", "2b", 0, 0.5, 0.7954], ["F", "2a", 0, 0, 0.4587], ["F", "8e", 0.1803, 0.1599, 0.9228]], "relaxed_in": "r²SCAN+rVV10", "starting_structure": "a calculated one from the Alexandria database"}, "ground_state": {"method": "r²SCAN+rVV10", "program": "dft", "energy_above_hull_meV_per_atom": 80, "band_gap_eV": 3.29, "band_gap_with_spin_orbit_eV": 3.15, "magnetic_order": "antiferromagnetic"}, "notes_on_the_results": {"notes": ["Under pressure the cell has a strain that costs next to nothing, so no slope is given.", "Its elastic constants didn't settle whether the structure is mechanically stable, and these results are for it with its symmetry kept."]}, "run_times": {"this_property": ["r²SCAN+rVV10 relaxation in a fixed cell, 5 runs (16 atoms, 175 k-points, spin-polarised): from 17 s (1 step) to 93 s (10 steps) on 16 vCPUs, summing to 4.0 min."]}}